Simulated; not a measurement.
{"formula": "Y6MoO12", "space_group": "R-3", "property": "point defect", "of": {"defect": "Zr on Y's site"}, "method": {"name": "r²SCAN supercell at one k-point, searched from several starting structures in PBEsol, corrected for its size, and set against HSE06's band edges", "program": "VASP 6.6.1, with our DFT code for the band edges and the permittivity, and pydefect 0.10.1 for the correction", "known_error": "Twenty donors' levels were 0.15 eV from measured ones on average, but the seven deeper than 0.1 eV were 0.4 off and the worst 1.4; formation energies were 0.5 eV off for Schottky and Frenkel pairs, nearly all in halides, and a like calculation of neutral oxygen vacancies was 0.8 eV off."}, "notes": ["Charges from +1 to −1 were calculated, in a supercell of 76 atoms whose images lie 9.8 Å apart. There, at one mean-value k-point, away from Γ, VASP relaxed 18 defect structures with PBEsol, and then, with r²SCAN, the best at each charge that the defect held. A relaxation stops, often at its first step in the second functional, once it is predicted to gain under 4 meV more in the first or 8 meV in the second, and that gain is counted. One that runs out of steps may have up to 50 meV left. The size correction (after Kumagai and Oba) uses a static permittivity of 18 to 32 by axis.", "Only the nearest neighbours are listed, so longer bonds may be left out.", "The remaining notes are on the crystal's structure and ground state.", "The gap in r²SCAN is typically 20 to 30% too narrow, by our tests."], "caution": "Some of these results are doubtful; see the notes after them.", "structure": {"cell": {"a": 9.75, "c": 9.326}, "sites": [["Y", "18f", 0.0424, 0.2551, 0.6439], ["Mo", "3a", 0, 0, 0], ["O", "18f", 0.032, 0.2235, 0.4003], ["O", "18f", 0.038, 0.1828, 0.8879]], "relaxed_in": "r²SCAN", "starting_structure": "a calculated one from the Materials Cloud three-dimensional crystals database, as copied in the data set Massive Atomic Diversity"}, "values": {"stable_charges": null, "transition_levels": null, "formation_energy_with_fermi_level_at_valence_band_top_eV": null, "formation_energy_with_fermi_level_in_mid_gap_eV": null}, "ground_state": {"method": "r²SCAN", "program": "our DFT code", "energy_above_hull_meV_per_atom": 0, "magnetic_order": "none"}, "notes_on_the_results": {"notes": ["The band edges are HSE06's, by our DFT code, 3.6 eV apart. Aligned by the mean electrostatic potential, HSE06's valence-band top lies 0.75 eV below r²SCAN's, and its conduction-band bottom 0.26 eV above r²SCAN's, whose gap is 2.64 eV with the supercell's settings. Unless it is said below, a deep level stays put while those edges move, so its depth changes by that edge's shift.", "The defect's levels aren't settled, since at a charge of −1 a run didn't finish or didn't settle.", "The study goes on without counting those runs of the defect, so none of the numbers below is settled. That leaves no calculated state at a charge of −1, though one there may be stable. It may lie far lower, so any formation energy below may be far too high, and any charge beyond those that were calculated is a guess. As the Fermi level rises through the gap, the defect's charge goes from +1 to 0. (+1/0) lies 2.61 eV above the valence-band top and 1.03 eV below the conduction-band bottom: its electron traps itself on a single Mo (one with 6 O neighbours). That comes from the closed shell's own orbital, counted from the band edge, which avoids the self-interaction that spreads such a carrier. This level moves with that edge, so HSE06's shift is no part of its depth. A missing state could only deepen the donor level.", "At a charge of +1, it has 6 O at 2.06 to 2.28 Å, where Y had 6 O at 2.18 to 2.42 Å. At a charge of 0 the defect has the trapped electron. 72% of its orbital is on one Mo. The Mo's 6 bonds to O, of 1.91 to 2.03 Å, change by between −0.01 and +0.12 Å.", "Formation energy, not settled: −0.71 eV with the Fermi level in mid-gap (−2.53 eV at the valence-band top and 0.08 eV at the conduction-band bottom), under the conditions of growth that favour the defect most, with chemical potentials, counted from the elements at 0 K, of −6.35 eV for Zr and −5.86 eV for Y, in equilibrium with solid Y₅Mo₂O₁₂ from the Materials Project and solid Y₄Zr₃O₁₂ from the Materials Project. Where the energy is below zero, the defect would form until it had moved the Fermi level.", "At a charge of 0 the defect can capture a hole from the valence-band top, which frees 2.61 eV. Its luminescence isn't settled, since its levels aren't, so these numbers are only for information. The atoms then move, by 1.9 amu^½ Å in mass-weighted distance, and give 0.92 eV to phonons, so the emission peaks at 1.69 eV. Of that relaxation, 0.33 eV is the correction for the cell's size, mostly for the ions' polarisation beyond it. The motion and its forces are only those within the cell. By the forces that set off that motion, the phonons' mean energy is 66 meV, and so the Huang–Rhys factor is 14. That makes the band 0.58 eV wide at half its height in the cold, and 0.63 eV at 300 K. The two states' parabolas cross 0.78 eV up, which is the classical barrier to capture without light. Any error in HSE06's gap passes into these energies.", "At a charge of −1 at least one starting structure didn't settle, or rearranged the whole cell, and is left out. Where Zr has a partly filled d or f shell, its levels are less sure, since r²SCAN misplaces such a shell. At a charge of −1 the extra electrons spread widely from each of the search's usual starting structures that settled in PBEsol, whose conduction band lies too low. So four distorted starting structures were relaxed again at a k-point where that band lies 0.06 eV higher. None gave a settled structure with those electrons localised in the gap. A DX centre isn't ruled out."]}, "run_times": {"this_property": ["Our DFT code, r²SCAN single point (19 atoms, 54 k-points): 7 s on 4 vCPUs (Intel Xeon 6975P-C).", "Our DFT code, HSE06 single point with band energies (19 atoms, 54 k-points, bands at 5 k-points): 1.8 min on 16 vCPUs (AMD EPYC).", "Our DFT code, r²SCAN single point with band energies (19 atoms, 100 k-points, bands at 4 k-points): 10 s on 4 vCPUs (Intel Xeon Platinum 8488C).", "Our DFT code, r²SCAN DFPT Γ-point phonons, permittivity and Born charges with their ground state (19 atoms, 81 k-points, further k-points of its own for the field's response): 40 s on 16 vCPUs (AMD EPYC).", "pydefect, finite-size charge corrections, 22 runs: 2 to 5 s each on 4 vCPUs, summing to 56 s.", "Its runs, timed or not, include those on the perfect crystal, and any on an element, but not those behind its hull of competing phases."]}}